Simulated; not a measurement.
{"formula": "BiMn2PaO8", "space_group": "I-4m2", "property": "magnetic ordering temperature, exchange couplings and magnons", "method": {"name": "r²SCAN+U (U = 1.7 eV on Mn) fit to collinear orders' energies, with a classical Monte Carlo", "program": "The DFT code and UppASD 6.0.2", "known_error": "On oxides and fluorides with a U it was mostly too low, and came within a quarter of the measured ordering temperature for 7 of 9 in our first test but only 1 of 11 in a second, where it gave 0.1 to 2 times the measured one, and it was far too high for a ferromagnetic iodide."}, "notes": ["These values belong to the calculated collinear order, which may well not be the real one, and another order would have others.", "The couplings are from the energies of collinear orders, with the relaxed crystal held. 15 runs were made, in cells of up to 24 atoms. The k-meshes have 48 to 125 points. The order's distortion, which is averaged out of the structure, is left out of these runs too. It lowers the calculated order, so the model can understate that order's stability and its ordering temperature.", "The model leaves out anisotropy, which can hold a collinear order against a small gain.", "The Curie–Weiss temperature is much rougher than an ordering temperature, and can have the wrong sign where couplings compete.", "A coupling's neighbours are the number of such pairs that an atom of its first site has, on average.", "With the same couplings, quantum spins S would have mean-field and Curie–Weiss temperatures (S + 1)/S times as large as these classical ones.", "With a U the couplings and magnons may still be too strong. Classical spins order too low, which can hide that in the temperature.", "An element's sites are numbered as they come in the structure.", "The values leave out spin–orbit coupling.", "The remaining notes are on the crystal's structure and ground state.", "Few compounds of Pa have been made, so a missing competing phase is likelier than usual.", "In our tests on oxides, the gap in r²SCAN with a U missed measured ones by 0.5 eV on average, and was about as often too wide as too narrow.", "r²SCAN+U can choose the wrong magnetic order, or give one to a crystal that really has none."], "caution": "Some of these results are doubtful; see the notes after them.", "structure": {"cell": {"a": 7.036, "c": 6.612}, "sites": [["Bi", "2a", 0, 0, 0], ["Mn", "2b", 0, 0, 0.5], ["Mn", "2c", 0, 0.5, 0.25], ["Pa", "2d", 0, 0.5, 0.75], ["O", "8i", 0.1833, 0, 0.3156], ["O", "8i", 0.3286, 0, 0.9478]], "relaxed_in": "r²SCAN+U (U = 1.7 eV on Mn)", "starting_structure": "a calculated one from the Alexandria database"}, "values": {"neel_temperature_K": null, "mean_field_temperature_K": null, "curie_weiss_temperature_K": -10, "model_keeps_the_order": false, "magnon_bandwidth_meV": null, "mean_spins_with_what_they_induce_μB": {"Mn1": 3.0, "Mn2": 3.0}, "chief_couplings": [{"pair": "Mn1–Mn2", "distance_Å": 3.89, "neighbours": 4, "spins": "25% opposed", "J_meV": 1.69}, {"pair": "Mn1–Mn2", "distance_Å": 6.08, "neighbours": 4, "spins": "75% opposed", "J_meV": 0.04}, {"pair": "Mn1–Mn1", "distance_Å": 5.97, "neighbours": 8, "spins": "half opposed", "J_meV": 0.41}, {"pair": "Mn1–Mn1", "distance_Å": 6.61, "neighbours": 2, "spins": "opposed", "J_meV": -6.37}, {"pair": "Mn1–Mn1", "distance_Å": 7.04, "neighbours": 4, "spins": "half opposed", "J_meV": 0.37}, {"pair": "Mn2–Mn2", "distance_Å": 5.97, "neighbours": 8, "spins": "half opposed", "J_meV": 0.0}, {"pair": "Mn2–Mn2", "distance_Å": 6.61, "neighbours": 2, "spins": "opposed", "J_meV": -4.72}, {"pair": "Mn2–Mn2", "distance_Å": 7.04, "neighbours": 4, "spins": "half opposed", "J_meV": -0.42}]}, "ground_state": {"method": "r²SCAN+U", "program": "dft", "energy_above_hull_meV_per_atom": 211, "magnetic_order": "antiferromagnetic"}, "notes_on_the_results": {"notes": ["They are fitted to E = −Σ J e·e over pairs of unit vectors, so a positive J favours parallel spins. There are 8 couplings, out to 7.0 Å, which take in those of longer bonds. The fit misses the energies by 0.00 meV per spin, where those energies span 15 meV per spin.", "All of one atom's couplings add up to: Mn1 +16.0, Mn2 +12.7 meV. In such a sum each counts as positive where it favours this order. In the model, parallel spins lie 8.5 meV per spin above this order, with the structure held.", "Cooled in UppASD, the model ends in a spiral or canted state, 0.73 meV per spin below this order. That gain is 9.2% of the cooled state's energy. In that state the Mn1–Mn2 pairs at 3.89 Å that are opposed in this order have a mean cosine of +0.76, and the Mn1–Mn2 pairs at 3.89 Å that are parallel in this order have a mean cosine of +0.73.", "In a classical Monte Carlo (UppASD) the cooled state orders at 33 K, against 65 K in mean field. Since that state isn't the collinear order that was calculated, neither of its temperatures is given as a value.", "The remaining notes are on the crystal's structure and ground state.", "In its magnetic order, a distortion shifts atoms by up to 0.01 Å, which is averaged out in the structure that is given."]}, "run_times": {"this_property": ["r²SCAN+U single point, 6 runs (24 atoms, spin-polarised): from 44 s to 92 s (both of those: 63 k-points) on 16 vCPUs (Intel Xeon), summing to 7.0 min.", "r²SCAN+U single point, 9 runs (spin-polarised): from 2.4 min (12 atoms, 5×5×5 k-mesh) to 6.3 min (24 atoms, 48 k-points) on 4 vCPUs (Intel Xeon), summing to 39 min.", "UppASD, classical Heisenberg Monte Carlo temperature scan with the model's ground state (4 spins and 44 couplings per cell, supercells of some thousands of spins): 43 s on 16 vCPUs (Intel Xeon).", "Together these used 4.7 vCPU-hours."]}}